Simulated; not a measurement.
{"formula": "LaMgAu2Zn", "space_group": "I-4m2", "property": "Bader charges", "method": {"name": "r²SCAN, with Bader's analysis of the density", "program": "our DFT code", "known_error": "In our tests on over 100 crystals, our DFT code's and VASP's mean charges of an element differed by 0.01 e in the median, and by about 0.3 e at most, in perchlorates, where our DFT code's match a calculation with all the electrons."}, "notes": ["A Bader charge is not an oxidation state: in a salt it's usually smaller, and in an alloy it also counts how the atoms share the space.", "Our own script averages the atoms' charges, and gives any maximum of the density on a bond between two like atoms of a non-metal or metalloid to those atoms.", "Electrons between the atoms, as in an electride, count as an atom's unless the density has a maximum there.", "The values leave out spin–orbit coupling."], "values": {"mean_charges_e": {"La": 1.65, "Mg": 1.54, "Au": -1.6, "Zn": 0.0}, "mean_basin_volumes_Å3": {"La": 22.6, "Mg": 6.5, "Au": 30.6, "Zn": 18.4}}, "structure": {"cell": {"a": 4.147, "c": 12.654}, "sites": [["La", "2a", 0, 0, 0], ["Mg", "2c", 0, 0.5, 0.25], ["Au", "4e", 0, 0, 0.3875], ["Zn", "2d", 0, 0.5, 0.75]], "relaxed_in": "r²SCAN", "starting_structure": "a calculated one from the Open Quantum Materials Database"}, "ground_state": {"method": "r²SCAN", "program": "our DFT code", "energy_above_hull_meV_per_atom": 5, "magnetic_order": "none"}, "run_times": {"this_property": ["Our DFT code, r²SCAN single point with Bader charges (5 atoms, 800 k-points): 22 s on 4 vCPUs (AMD EPYC)."]}}